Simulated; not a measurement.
{"formula": "LiNiF4", "space_group": "P2_1/c", "property": "a calculation that gave no result", "of": {"calculation": "magnetocrystalline anisotropy", "settings": {"functional": "r2SCAN", "self-consistent": false}}, "method": {"name": "magnetocrystalline anisotropy, for the crystal as relaxed in r²SCAN+U (U = 2.4 eV on Ni)", "program": "dft"}, "notes": ["The remaining notes are on the crystal's structure and ground state.", "In our tests on five chlorides and bromides, the gap in r²SCAN with a U was up to 1.5 eV too narrow. We have tested no fluoride, whose gap may be several eV too narrow.", "r²SCAN+U can choose the wrong magnetic order, or give one to a crystal that really has none."], "caution": "The crystal's structure or ground state is in some doubt; see the notes after the results.", "structure": {"cell": {"a": 5.329, "b": 4.53, "c": 5.463, "beta": 112.94}, "sites": [["Li", "2a", 0, 0, 0], ["Ni", "2d", 0.5, 0, 0.5], ["F", "4e", 0.1748, 0.1781, 0.3611], ["F", "4e", 0.3566, 0.7205, 0.65]], "relaxed_in": "r²SCAN+U (U = 2.4 eV on Ni)", "starting_structure": "a calculated one from the Open Quantum Materials Database"}, "ground_state": {"method": "r²SCAN+U", "program": "dft", "energy_above_hull_meV_per_atom": 4, "magnetic_order": "ferromagnetic", "kind_of_order_is_decided_in_this_method": false}, "notes_on_the_results": {"notes": ["The anisotropy is not settled, since second variation couldn't be solved, and self-consistent runs alone aren't made for an order of so low a symmetry. The finest k-mesh has 126 points, with a smearing of 0.05 eV.", "The remaining notes are on the crystal's structure and ground state.", "The magnetic order is undecided, since the lowest states are too close to rank with confidence.", "The gap depends on the order: in r²SCAN+U and on the same k-points, another state, with opposed spins and no net moment, has a gap that is 0.16 eV wider."]}, "run_times": {"this_calculation": ["r²SCAN single point with force-theorem magnetic anisotropy, stopped by an error (12 atoms, 90 k-points, spin-polarised): 10 s on 16 vCPUs (AMD EPYC).", "r²SCAN single point, 2 runs (12 atoms, spin-polarised): 57 s (90 k-points) and 70 s (126 k-points) on 4 vCPUs (Intel Xeon).", "pymatgen, Ewald sums of magnetic dipoles: 1 s on 4 vCPUs (AMD EPYC).", "Together these used 11 vCPU-minutes."]}}